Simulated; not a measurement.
{"subject": "Segregation of Cu in place of Ni to the Σ5 (210)[001] symmetric tilt boundary of NiSi2 (fluorite)", "series": ["Guests in place of Ni at the Σ5 (210)[001] symmetric tilt boundary of NiSi2 (fluorite), in which the guest changes", "Cu in place of Ni at the grain boundaries of NiSi2 (fluorite), in which the boundary changes"], "method": "Plane-wave PAW r²SCAN, at a cutoff of 480 eV, with no spin–orbit coupling, zero-point energy or entropy. The periodic cell has 252 sites and one guest for every 1.30 nm² of the boundary, 10.8 Å from its images. Its size is fixed, and its second boundary, whose atoms are held, is 12.9 Å away. The learned potential PET-MAD proposed forms at the boundary from 66 starts. r²SCAN relaxed 7 of those forms, mostly the likeliest to be lowest. The perfect crystal, in a cell of 96 sites, was searched likewise. Throughout, the perfect crystal included, the guest replaces one Ni atom. It may prefer another sort of site, which isn't compared here. A guest beside a vacancy wasn't tried, and a large one may lie lower there. Relaxations ran to 0.015 eV/Å, looser than the program's default, on 3 k-points with a Gaussian smearing of 0.25 eV. Each energy is a single point on 19 k-points, at a smearing of 0.15 eV, with a search for lower electronic states, extrapolated to no smearing. In those the program solves a few k-points and interpolates to the rest, which isn't its default, and the search's trials take a coarser mesh. The other cells' meshes are about as dense. The other methods are such single points on r²SCAN's lowest structures, scaled to their own volume of NiSi2: PBEsol (360 eV, lengths × 1.0007) and RPBE (360 eV, lengths × 1.0174). Neighbours are an element's atoms up to 1.25 times as far as its nearest. A segregation energy is a form's energy less that of the guest's lowest form in the perfect crystal, so a negative one means that the boundary binds it. Whether the guest would dissolve or precipitate isn't tested.", "known_errors": "In our tests on 6 cases in conducting compounds, twice the area moved the lowest segregation energy by 0.03 eV on average (3% of the mean size, and at most 0.05 eV), and the change in the work of separation by 0.02 eV on average (2% of the mean size, and at most 0.03 eV). Harder searches on other potentials found a form over 0.05 eV lower, in the bulk or at the boundary, in 1 of 20 random cases, and on the faces in 1 of 20. The wider cells were of NiAl, RuAl and TiN, the searches were in those, ZrN and TaN, and neither had a silicide or an antisite. ", "lab_check": "Too few measurements could be compared to pass or fail our segregation energies in conducting compounds. Against the only one, a loosely measured free energy in NiAl, r²SCAN bound the guest too strongly, by 438% of the measured size.", "clean_boundary": {"method": "r²SCAN", "crystal": "fluorite", "sigma": 5, "disorientation_deg": 36.87, "energy_J_m2": 0.953, "excess_volume_A": 0.22, "roomiest_hole_radius_A": 2.45, "roomiest_hole_radius_in_the_bulk_A": 2.33, "repeat_in_coincidence_cells": 2, "found_by": "A search of 6,243 trials on interatomic potentials, ranked by the learned PET-MAD, varied the grains' slide, the boundary's number of atoms and its repeat, at the crystal's composition. r²SCAN relaxed the lowest candidates, and this is the lowest of those that ended soundly, or the simplest that ties with it. Another form lies within 3% of its energy."}, "in_the_perfect_crystal": [{"form": "in place of Ni", "r²SCAN": {"site_without_the_guest": {"neighbours": "8 Si at a mean 2.33 Å", "Voronoi_volume_A3": 11.0}, "guest_to_neighbours_A": {"Si": [2.38, 2.38, 2.38, 2.38, 2.38, 2.38, 2.38, 2.38]}, "guest_Voronoi_volume_A3": 11.7, "largest_move_of_the_host_A": 0.05, "guest_Bader_charge_e": -0.67}}], "at_the_boundary": [{"form": "in place of Ni, 1.4 Å from the plane", "such_places_per_nm2": 1.54, "r²SCAN": {"site_without_the_guest": {"neighbours": "6 Si at a mean 2.40 Å and 3 Ni at a mean 2.51 Å", "Voronoi_volume_A3": 12.4}, "guest_to_neighbours_A": {"Si": [2.33, 2.42, 2.47, 2.48, 2.61, 2.63], "Ni": [2.39, 2.49, 2.54]}, "guest_Voronoi_volume_A3": 13.4, "largest_move_of_the_host_A": 0.19, "guest_Bader_charge_e": -0.1, "segregation_energy_eV": -1.27}}, {"form": "in place of Ni, 0.4 Å from the plane (the roomiest site)", "such_places_per_nm2": 1.54, "r²SCAN": {"site_without_the_guest": {"neighbours": "9 Si at a mean 2.49 Å", "Voronoi_volume_A3": 12.9}, "guest_to_neighbours_A": {"Si": [2.36, 2.44, 2.47, 2.54, 2.54, 2.55, 2.63, 2.63, 2.74]}, "guest_Voronoi_volume_A3": 13.9, "largest_move_of_the_host_A": 0.11, "guest_Bader_charge_e": -0.17, "segregation_energy_eV": -0.81}}, {"form": "in place of Ni, on the plane", "such_places_per_nm2": 1.54, "r²SCAN": {"site_without_the_guest": {"neighbours": "8 Si at a mean 2.45 Å and 1 Ni at a mean 2.59 Å", "Voronoi_volume_A3": 12.6}, "guest_to_neighbours_A": {"Si": [2.4, 2.41, 2.41, 2.43, 2.5, 2.51, 2.68, 2.77], "Ni": [2.54]}, "guest_Voronoi_volume_A3": 13.4, "largest_move_of_the_host_A": 0.12, "guest_Bader_charge_e": -0.2, "segregation_energy_eV": -0.75}}, {"form": "in place of Ni, 1.6 Å from the plane", "such_places_per_nm2": 1.54, "r²SCAN": {"site_without_the_guest": {"neighbours": "7 Si at a mean 2.29 Å", "Voronoi_volume_A3": 11.6}, "guest_to_neighbours_A": {"Si": [2.3, 2.31, 2.32, 2.34, 2.37, 2.44, 2.45]}, "guest_Voronoi_volume_A3": 12.8, "largest_move_of_the_host_A": 0.14, "guest_Bader_charge_e": -0.56, "segregation_energy_eV": -0.4}}, {"form": "in place of Ni, 1.6 Å from the plane", "such_places_per_nm2": 1.54, "r²SCAN": {"site_without_the_guest": {"neighbours": "7 Si at a mean 2.29 Å", "Voronoi_volume_A3": 11.7}, "guest_to_neighbours_A": {"Si": [2.28, 2.32, 2.33, 2.34, 2.36, 2.41, 2.44]}, "guest_Voronoi_volume_A3": 12.7, "largest_move_of_the_host_A": 0.13, "guest_Bader_charge_e": -0.62, "segregation_energy_eV": -0.37}}, {"form": "in place of Ni, 2.0 Å from the plane", "such_places_per_nm2": 1.54, "r²SCAN": {"site_without_the_guest": {"neighbours": "7 Si at a mean 2.29 Å and 1 Ni at a mean 2.52 Å", "Voronoi_volume_A3": 10.9}, "guest_to_neighbours_A": {"Si": [2.29, 2.32, 2.35, 2.35, 2.36, 2.37, 2.41], "Ni": [2.49]}, "guest_Voronoi_volume_A3": 11.6, "largest_move_of_the_host_A": 0.07, "guest_Bader_charge_e": -0.64, "segregation_energy_eV": -0.35}}, {"form": "in place of Ni, 3.2 Å from the plane (the tightest site)", "such_places_per_nm2": 1.54, "r²SCAN": {"site_without_the_guest": {"neighbours": "7 Si at a mean 2.29 Å and 1 Ni at a mean 2.43 Å", "Voronoi_volume_A3": 10.7}, "guest_to_neighbours_A": {"Si": [2.28, 2.31, 2.32, 2.34, 2.36, 2.37, 2.42], "Ni": [2.4]}, "guest_Voronoi_volume_A3": 11.3, "largest_move_of_the_host_A": 0.08, "guest_Bader_charge_e": -0.67, "segregation_energy_eV": -0.28}}], "lowest_form": {"segregation_energy_eV": {"r²SCAN": -1.27, "PBEsol": -1.08, "RPBE": -1.03}, "agreement": "The methods agree on the sign. In r²SCAN, PBEsol and RPBE the boundary binds the guest. They span 0.24 eV, or 19% of the largest."}, "cohesion": {"method": "The cell is parted at the weakest cut that was found for the clean boundary (others may be as weak) by 13 Å of vacuum, with a dipole correction, and relaxed. The change in the work of separation is the guest's energy on the faces less that in its lowest form at the boundary (Rice and Wang's measure), so a positive one strengthens it and a negative one embrittles it. This is ideal brittle parting, with no plasticity, and it matters only as far as the guest gathers there. r²SCAN relaxed 3 of the potential's forms on the faces.", "lab_check": "Too few measurements could be compared to pass or fail our changes to cohesion in conducting compounds. r²SCAN had the right sign for 0 of 2 guests that mechanical tests find to strengthen NiAl's boundaries, or for 2 of 2 with the guest left where the cut finds it. No other compound was checked.", "doubts": ["Some of these results are doubtful; see the notes after them."], "with_the_guest_in_its_lowest_form_on_or_just_under_either_face": {"form": "in place of Ni, 1.0 Å beneath the outermost plane of a face, though open to the vacuum", "r²SCAN": {"site_without_the_guest": {"neighbours": "4 Si at a mean 2.33 Å and 2 Ni at a mean 2.49 Å"}, "guest_to_neighbours_A": {"Si": [2.33, 2.35, 2.51, 2.61], "Ni": [2.45, 2.48]}, "largest_move_of_the_host_A": 0.15, "guest_Bader_charge_e": 0.0, "change_in_work_function_eV": -0.03, "segregation_energy_eV": -1.85}, "change_in_work_of_separation_eV_per_guest": {"r²SCAN": -0.58, "PBEsol": -0.59, "RPBE": -0.53}, "at_this_coverage": {"r²SCAN": {"J_m2": -0.07, "percent_of_the_clean_work": -3.4}}, "agreement": "The methods agree on the sign. In r²SCAN, PBEsol and RPBE it lowers the work of separation of the boundary. They span 0.06 eV, or 10% of the largest."}, "with_the_guest_left_where_that_cut_finds_it": "the same form", "notes_on_the_results": {"doubts": ["Relaxed again without the guest, the host of the lowest form on the faces ends in another form, 0.18 eV below the clean parted cell in r²SCAN. The guest's energies there count from that host. If it takes that form only once the guest has gone, they're too high by as much."]}}, "structure": {"about": "The lowest form at the boundary, relaxed in r²SCAN, in Å, from the guest outwards. The boundary is normal to z.", "cell": [[10.772, 0.0, 0.0], [5.386, 12.044, 0.0], [0.0, 0.0, 25.739]], "atoms": "Cu 0.00 0.00 0.00; Si 0.16 -0.03 -2.32; Ni -1.44 0.54 1.83; Si 0.01 2.21 0.98; Si 2.47 0.04 -0.08; Si -0.10 -2.21 -1.12; Ni 1.40 -1.96 0.62; Ni 1.31 1.80 -1.22; Si -0.02 -1.25 2.29; Si -2.63 -0.02 -0.02; Si 2.64 2.33 0.96; Si -2.54 -2.36 -1.17; Si -2.86 -0.03 -2.35; Si -0.03 1.18 3.51; Si -2.72 2.33 1.07; Si 2.69 -2.29 -1.23; Si 2.68 -1.26 2.34; Ni 1.25 -2.00 -2.98; Si -2.74 -1.26 2.38; Si -0.03 -3.71 1.05; Si -0.02 3.71 -1.23; Si 0.02 2.29 -3.33; Ni -1.36 0.49 -3.99; Ni 1.36 2.92 2.80; Ni -1.28 4.05 0.64; Ni 4.01 0.55 1.67; Ni 1.32 -0.62 4.14; Si 3.99 -0.32 -1.87; Ni -1.40 -3.09 2.84; Ni -3.97 1.75 -0.96; Ni -4.03 -1.87 0.57; Si 2.68 1.15 3.48; Si -2.75 1.19 3.54; Ni -1.22 -4.37 -1.01; Si -2.67 -3.72 1.00; Si 2.63 3.73 -1.25; Si 2.65 2.17 -3.28; Si 2.71 -3.86 0.93; Si -0.04 -1.31 -4.68; Si -2.79 3.86 -1.07; Si -2.81 2.24 -3.31; Si -0.10 -3.78 -3.31; Ni -1.48 4.02 -2.96; Si -0.04 -2.43 4.65; Si -5.28 0.04 -0.08; Ni -3.93 -2.01 -2.94; Si 0.00 4.76 2.34; Si 2.67 -1.29 -4.60; Si -2.69 -1.34 -4.68; Ni 4.05 0.45 -3.96; Si 2.72 -3.75 -3.33; Si -2.62 -3.90 -3.25; Ni -1.37 1.82 5.31; Ni 4.05 4.16 0.57; Si -0.02 3.57 4.64; Ni -4.12 -0.62 4.15; Si 2.67 -2.45 4.64; Si -0.02 1.12 -5.79; Ni 1.23 -5.46 1.86; Si -0.03 0.01 5.93; Si -2.75 -2.44 4.66; Si 2.66 4.78 2.30; Si 5.39 2.33 1.02; Si -2.72 4.81 2.25; Si -0.07 -4.84 3.55; Si -5.41 -1.25 2.31; Si -5.44 -2.29 -1.25; Ni 1.33 2.88 -5.14; Si 1.23 5.71 -1.85; Ni -1.37 -3.17 -5.18; Si 2.70 1.08 -5.73; Si 2.64 3.56 4.65; Ni 4.10 4.00 -2.96; Si 5.33 1.18 3.49; Si -2.73 3.60 4.64; Si -2.70 1.10 -5.80; Si -2.74 0.03 5.90; Si 2.64 -0.01 5.94; Si -2.58 -6.00 -0.10; Si 2.66 -4.84 3.52; Si -2.76 -4.85 3.49; Si -0.04 4.73 -4.58; Ni 1.33 -0.66 -6.45; Si -5.45 -3.68 0.96; Si 5.44 2.14 -3.28; Si 5.49 3.69 -1.19; Ni -1.40 -1.81 6.41; Ni 3.99 1.79 5.29; Ni 1.32 -4.20 5.32; Si -2.58 6.01 -2.26; Ni -1.37 5.40 4.13; Ni 1.32 -5.54 -3.98; Ni -4.08 -5.46 1.66; Si 2.70 4.70 -4.59; Si -5.36 -1.33 -4.58; Si -2.74 4.72 -4.67; Ni -4.06 2.86 -5.19; Si 0.00 -2.51 -6.95; Si -5.41 -3.83 -3.29; Si 5.33 4.77 2.38; Si -0.06 2.44 7.14; Si -5.45 -2.46 4.65; Si -0.01 -4.93 -5.80; Ni -4.04 -0.69 -6.46; Ni 1.30 4.18 6.42; Si -0.01 3.53 -6.93; Ni 4.00 -1.84 6.42; Ni 6.68 2.95 2.84; Si 2.69 -2.50 -6.93; Ni 1.30 0.64 7.73; Ni 3.95 5.40 4.15; Si -2.71 -2.53 -6.97; Ni -1.36 1.73 -7.59; Ni -4.09 -4.23 5.29; Ni -6.74 -3.10 2.79; Si 5.33 3.58 4.66; Ni -4.04 -5.57 -3.95; Si 5.36 1.06 -5.76; Si 2.66 2.40 7.09; Si -0.03 -3.56 7.12; Si 5.33 0.01 5.92; Si -2.72 2.46 7.11; Si 2.67 -4.91 -5.78; Si -5.41 -4.86 3.48; Ni -6.77 -4.20 -1.26; Si -2.73 -4.97 -5.75; Si 5.64 5.96 -0.08; Si 0.00 -0.04 -8.22; Si 2.66 3.51 -6.95; Si 5.16 5.96 -2.39; Si -2.70 3.52 -6.95; Si -5.70 -5.97 -0.06; Si -0.07 -1.17 8.29; Si -2.75 -3.60 7.08; Si -0.05 -5.99 5.90; Si 2.63 -3.58 7.15; Si -0.05 6.02 5.94; Ni -1.36 5.36 -6.45; Si 5.38 4.68 -4.68; Si -2.70 -0.06 -8.21; Si 2.65 -0.05 -8.24; Ni 4.01 1.70 -7.55; Si -2.75 -1.16 8.19; Ni -4.08 0.67 7.68; Si 2.66 -1.21 8.29; Ni 1.34 -4.29 -7.58; Si 2.66 -6.01 5.93; Si -2.75 -6.02 5.92; Ni -1.32 -1.88 -8.72; Ni -6.74 -3.15 -5.14; Si -5.41 -2.51 -6.95; Si 5.33 2.42 7.08; Si -5.38 -4.94 -5.72; Ni 4.03 5.33 -6.47; Ni -1.39 -5.36 7.68; Si 5.37 3.49 -6.98; Ni 1.28 -2.95 8.92; Ni -1.42 3.07 8.91; Si -0.03 4.81 8.29; Ni -4.07 -4.32 -7.55; Si -5.42 -3.62 7.09; Si -0.02 1.34 9.58; Si -0.05 2.37 -9.39; Ni 1.30 4.14 -8.74; Ni 4.00 -1.88 -8.74; Si -5.41 -0.08 -8.23; Si 2.67 4.82 8.21; Si -5.41 -1.20 8.21; Si 2.61 1.24 9.54; Si -2.76 4.85 8.29; Si 2.65 2.34 -9.35; Ni -1.48 -0.49 9.92; Si -2.69 2.35 -9.39; Ni 8.07 6.01 0.00; Si 0.01 -3.68 -9.39; Si -2.81 1.38 9.59; Ni 6.68 4.21 6.40; Si -0.05 5.98 -8.23; Ni 1.28 0.61 -10.08; Ni 4.00 3.03 8.89; Ni -4.08 -2.99 8.89; Si -2.69 -3.69 -9.32; Si 2.65 -3.65 -9.39; Si 2.67 5.94 -8.23; Si -2.70 5.98 -8.22; Si -0.04 -1.25 -10.57; Si -0.12 -4.64 9.59; Ni 4.10 -0.50 9.91; Ni -4.05 0.58 -10.02; Si -2.70 -1.25 -10.48; Si 5.33 4.86 8.19; Si 2.63 -1.23 -10.53; Si 2.67 -4.69 9.58; Si -2.64 -4.75 9.56; Si 5.39 2.34 -9.32; Si -2.53 -2.47 10.50; Si 5.44 1.27 9.56; Si 1.39 -2.20 11.02; Si -5.42 -3.68 -9.35; Ni 1.41 5.52 9.91; Si 2.50 3.53 10.61; Ni -1.35 -5.44 -10.02; Si 5.38 5.96 -8.21; Si -0.06 4.79 -10.53; Ni -6.78 -5.38 7.73; Si 0.00 -0.21 11.62; Ni -1.37 2.97 -11.21; Ni 1.32 -3.05 -11.21; Si -1.31 3.82 11.02; Ni 6.76 4.14 -8.72; Ni 1.32 1.71 11.61; Si -2.73 4.77 -10.57; Si 2.64 4.75 -10.62; Si 2.64 -0.20 11.64; Si -0.01 1.18 -11.92; Si -5.47 -4.78 9.54; Si -5.44 -1.27 -10.62; Si -2.89 -0.15 11.68; Ni -4.00 -3.04 -11.00; Ni 4.08 2.98 -11.00; Si -5.58 -2.49 10.61; Si -2.78 1.21 -11.86; Si 2.61 1.38 -11.93; Si 5.54 3.56 10.50; Ni -1.43 -0.63 -12.30; Si 5.38 4.78 -10.49; Ni -1.53 -4.20 11.93; Ni -4.22 1.82 11.93; Si -0.09 -4.81 -11.86; Ni 3.89 -0.50 -12.23; Si -5.35 -0.33 11.80; Si 5.34 1.21 -11.80; Si -0.06 5.82 11.64; Si -0.18 -2.53 12.78; Si -2.74 -4.81 -11.80; Ni 6.60 5.53 9.92; Si 2.68 -4.84 -11.91; Si -2.69 5.81 11.62; Si 0.25 3.48 12.82; Ni -6.80 -5.42 -10.08; Si -2.99 -2.44 12.81; Si 2.73 5.69 11.80; Si 2.94 -2.54 12.82; Ni 1.20 5.52 -12.23; Si -2.88 3.49 12.78; Ni 2.63 3.55 -12.86; Si -5.47 -4.64 -11.93; Si 5.19 5.88 11.68; Ni -6.76 -4.32 11.61; Ni -5.45 -2.47 -12.86; Si 5.09 3.58 12.81; Ni 6.65 5.39 -12.30"}, "run_times": ["relaxations with the learned potential PET-MAD, which propose the guest's sites, 3 runs (96 to 252 atoms): 64 to 900 s each on 16 vCPUs (AMD EPYC).", "r²SCAN relaxation, 2 runs (96 atoms): 52 to 77 s each on 8 vCPUs (AMD EPYC).", "r²SCAN single point, with a search for lower electronic states, in the DFT code, 2 runs (96 atoms): 416 to 832 s each on 8 vCPUs (AMD EPYC, Intel Xeon).", "PBEsol stresses of the perfect crystal, for its lattice, in the DFT code (3 atoms): 6 s on 16 vCPUs (AMD EPYC).", "PBEsol single point, with a search for lower electronic states, in the DFT code, 2 runs (96 atoms): 155 to 419 s each on 8 vCPUs (AMD EPYC, Intel Xeon).", "RPBE stresses of the perfect crystal, for its lattice, in the DFT code (3 atoms): 6 s on 16 vCPUs (AMD EPYC).", "RPBE single point, with a search for lower electronic states, in the DFT code, 2 runs (96 atoms): 210 to 265 s each on 8 vCPUs (AMD EPYC, Intel Xeon).", "r²SCAN relaxation, 2 runs (252 atoms): 16 to 18 s each on one H200.", "r²SCAN relaxation, 11 runs (252 atoms): 127 to 797 s each on 16 vCPUs (AMD EPYC, Intel Xeon).", "r²SCAN single point, with a search for lower electronic states, in the DFT code, 2 runs (252 atoms): 54 to 87 s each on one H200.", "r²SCAN single point, with a search for lower electronic states, in the DFT code, 8 runs (252 atoms): 57 to 88 s each on one H100.", "PBEsol single point, with a search for lower electronic states, in the DFT code (252 atoms): 623 s on 16 vCPUs (AMD EPYC).", "PBEsol single point, with a search for lower electronic states, in the DFT code, 2 runs (252 atoms): 28 to 39 s each on one H200.", "RPBE single point, with a search for lower electronic states, in the DFT code (252 atoms): 714 s on 16 vCPUs (AMD EPYC).", "RPBE single point, with a search for lower electronic states, in the DFT code, 3 runs (252 atoms): 31 to 48 s each on one H100.", "r²SCAN relaxation, 3 runs (252 atoms): 15 to 19 s each on one H100.", "r²SCAN single point, with a search for lower electronic states, in the DFT code (252 atoms): 1,321 s on 32 vCPUs (AMD EPYC).", "PBEsol single point, with a search for lower electronic states, in the DFT code, 2 runs (252 atoms): 40 s each on one H100.", "RPBE single point, with a search for lower electronic states, in the DFT code (252 atoms): 37 s on one H200."]}